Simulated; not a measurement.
{"formula": "Y8ZnAl2", "space_group": "C2/m", "property": "magnetic moments under pressure", "method": {"name": "r²SCAN, from cells of slightly less and more volume with the shape and atoms relaxed, at 0 K", "program": "dft", "known_error": "In our tests of r²SCAN on three strongly magnetic metals, the net moment's fall with pressure was within 12% of the measured one in two of them, but three times too small in YFe₂, and in 29 crystals whose d ln m/d ln V was 1 or more, another meta-GGA found no magnetic order in half, and typically differed by a factor of two in the rest."}, "caution": "Some of these results are doubtful; see the notes after them.", "values": {"log_moment_slope_with_log_volume": null, "hydrostatic_bulk_modulus_GPa": 46.1}, "structure": {"cell": {"a": 18.628, "b": 5.073, "c": 6.745, "beta": 104.91}, "sites": [["Y", "4i", 0.0928, 0, 0.4612], ["Y", "4i", 0.1561, 0, 0.9729], ["Y", "4i", 0.2924, 0, 0.6944], ["Y", "4i", 0.4778, 0, 0.22], ["Zn", "2a", 0, 0, 0], ["Al", "4i", 0.3154, 0, 0.2586]], "relaxed_in": "r²SCAN", "starting_structure": "a calculated one from the Alexandria database"}, "ground_state": {"method": "r²SCAN", "program": "dft", "energy_above_hull_meV_per_atom": 51, "magnetic_order": "ferromagnetic", "kind_of_order_is_decided_in_this_method": false}, "notes_on_the_results": {"notes": ["With 2% less and more volume (steps of 0.02 in ln V), and the shape and atoms relaxed, in the same magnetic order, the pressure changes by +0.92 and −0.93 GPa, which is a bulk modulus of 46.1 GPa. Each 1% of volume changes a by 0.48%, b by 0.16% and c by 0.33%, and the angles too.", "The integral of the spin density's size, which is 0.15 μB per atom, changes by −28.52% when squeezed and by +10.60% when stretched. Those make no single slope, as where the spin state changes. The squeezed side alone gives a d ln m/d ln V of 14.26 and the stretched side 5.30, and neither counts as a result.", "The remaining notes are on the crystal's structure and ground state.", "The magnetic order is undecided, since the lowest states are too close to rank with confidence. DFT often gives a metal weak moments that the real one lacks, so this one's may not be real."]}, "run_times": {"this_property": ["r²SCAN relaxation in a fixed cell, 9 runs (11 atoms, 336 k-points, spin-polarised): from 1.7 min to 4.7 min (both of those: 4 steps) on 16 vCPUs, summing to 30 min."]}}